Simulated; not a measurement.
{"material": "amorphous Hf₉₀La₅Ta₅ oxide", "nominal_atomic_percent": {"Hf": 30.0, "La": 1.67, "O": 66.67, "Ta": 1.67}, "how_its_cells_were_made": "The learned potential PET-MAD-S 1.6 cooled 6 melts of about 100 atoms (starting temperature 4200 to 4400 K) at 92 to 97 K/ps, with its pressure corrected to DFT's, to 45% of their starting temperature, and then to 300 K in a few ps. VASP, in r²SCAN+rVV10 without spin, then relaxed each glass's atoms and volume at 0 K. Springs kept the hot anions from pairing. So fast a quench leaves more disorder than a real glass has, and the composition may really crystallise or unmix.", "cell": "Number 5 of 6. One cell's values scatter about the glass's.", "atoms_in_the_cell": {"Hf": 31, "La": 1, "O": 66, "Ta": 1}, "structure": {"method": "A learned potential's quench, last relaxed in r²SCAN+rVV10 by our DFT code.", "cubic_cell_side_angstrom": 10.796, "positions_angstrom": {"Hf": [[3.51, 5.47, 8.75], [5.73, 0.52, 4.34], [2.63, 1.71, 0.97], [5.1, 3.04, 6.5], [10.29, 0.09, 7.2], [2.79, 0.91, 5.62], [6.39, 0.39, 7.49], [1.59, 3.97, 5.17], [10.2, 5.35, 7.56], [7.8, 2.65, 1.8], [8.45, 0.35, 10.14], [6.46, 5.7, 0.71], [3.41, 7.87, 0.44], [4.74, 7.71, 6.74], [1.7, 4.66, 1.91], [5.47, 10.79, 0.82], [0.7, 10.07, 10.27], [1.68, 2.28, 8.58], [9.53, 5.55, 2.68], [6.68, 6.14, 4.36], [4.92, 3.63, 3.2], [0.12, 8.49, 4.61], [7.9, 8.42, 6.41], [6.13, 8.51, 9.73], [7.23, 5.63, 8.31], [2.53, 9.88, 2.91], [10.68, 1.0, 3.74], [8.61, 3.12, 5.47], [3.58, 6.88, 3.46], [5.23, 3.26, 9.9], [10.09, 3.94, 10.56]], "La": [[8.22, 8.88, 2.34]], "O": [[2.65, 7.33, 9.43], [7.1, 1.19, 0.69], [3.05, 8.88, 6.98], [7.37, 6.89, 9.95], [4.24, 2.23, 4.63], [3.94, 8.53, 2.35], [10.42, 0.69, 9.15], [6.02, 3.71, 1.36], [1.46, 0.8, 7.19], [1.98, 8.05, 3.93], [6.84, 10.2, 5.59], [8.39, 10.79, 7.97], [5.39, 7.39, 0.58], [8.56, 4.43, 1.23], [0.4, 4.51, 3.43], [8.86, 6.93, 7.46], [3.79, 0.37, 1.98], [4.99, 7.44, 4.75], [6.38, 2.17, 3.24], [3.84, 10.42, 4.43], [4.5, 5.14, 10.51], [5.28, 5.68, 2.82], [0.63, 9.05, 8.52], [6.88, 2.01, 5.89], [8.24, 4.25, 7.07], [2.02, 0.84, 10.03], [6.91, 4.36, 9.89], [3.18, 3.41, 9.24], [1.28, 5.74, 8.23], [6.6, 6.63, 6.46], [2.89, 4.97, 3.99], [4.52, 1.67, 0.08], [6.28, 10.3, 2.72], [0.04, 5.45, 1.03], [4.56, 0.84, 6.66], [9.75, 9.98, 0.37], [9.87, 10.0, 3.53], [6.36, 10.74, 9.45], [10.57, 4.14, 5.95], [4.42, 9.46, 10.43], [7.25, 9.45, 0.34], [5.11, 6.95, 8.61], [1.85, 9.17, 0.9], [9.25, 5.22, 9.29], [8.3, 4.75, 4.2], [9.82, 1.42, 5.75], [9.15, 2.26, 3.32], [7.91, 7.79, 4.58], [9.76, 9.26, 6.17], [10.17, 7.34, 3.18], [0.12, 3.42, 8.67], [1.26, 10.39, 4.72], [6.22, 8.98, 7.63], [2.76, 3.05, 6.66], [5.16, 4.55, 7.87], [7.64, 6.53, 2.32], [3.25, 6.36, 6.86], [1.49, 2.16, 4.49], [3.26, 3.29, 2.05], [1.22, 0.71, 2.18], [5.68, 4.39, 5.04], [2.72, 6.32, 1.62], [1.17, 3.21, 0.52], [9.19, 2.18, 0.16], [0.56, 7.18, 6.21], [5.93, 2.24, 8.28]], "Ta": [[1.74, 7.68, 7.65]]}}, "density": {"method": "The volume that VASP's r²SCAN+rVV10 gave after the learned potential's quench.", "known_error": "It was 4% from the measured density (root mean square) in 45 oxide glasses and dense films.", "g_per_cm3": 9.12}, "thermal_conductivity": {"method": "Calculated by the harmonic theory of Allen and Feldman, in r²SCAN+rVV10 without spin, by our plane-wave PAW DFT code. That relaxed the cell's atoms again at its volume, to 0.003 eV/Å, and found its force constants by perturbation theory, at 500 eV and Γ. They were interpolated to 4×4×4 wavevectors, with the long-ranged forces of the Born charges. A mode's diffusivity sums its couplings to the others by the heat flux, and we gave that sum's delta function a Gaussian's standard deviation of 1.1 meV, which is four spacings of the lower half of the modes. The modes have Bose–Einstein statistics, and the structure is frozen at every temperature. Anharmonicity, the long free paths of sound waves, any electrons' heat and a film's interfaces are left out.", "known_error": "It usually reads low, and it failed its check on films. For about 55 bulk oxide glasses at room temperature, it gave a median 0.8 of the measured value, and 0.65 to 1.1 for eight in ten. About a quarter of those were measured as diffusivities, which we multiplied by our own heat capacities. For 19 oxide and nitride films the median was 0.8 too, but that range was 0.5 to 1.6, and it predicted the changes between one laboratory's films no better than assuming none. In–Zn and In–Ga–Zn oxides read 0.45 to 0.75, and no oxide of Hf or Zr could be checked. Other temperatures are nearly unchecked, and the cold values can be much lower still, as Si₃N₄'s was at 100 K.", "at_300_k_w_per_m_k": 0.797, "along_x_y_and_z_at_300_k_w_per_m_k": [0.851, 0.786, 0.754], "by_temperature_w_per_m_k": {"100 K": 0.392, "150 K": 0.54, "200 K": 0.653, "250 K": 0.737, "300 K": 0.797, "400 K": 0.874, "500 K": 0.917, "600 K": 0.943}}, "dielectric_response": {"method": "Perturbation theory in r²SCAN+rVV10 by our DFT code, on a shifted 2×2×2 mesh, with the ions' part from the harmonic modes at Γ. One soft mode can dominate that part in a cell.", "known_error": "These weren't themselves checked against measurements. In 356 oxide cells both constants were a median 2% above those of a method in VASP, whose static constant erred by about 25% against measured oxides. That one was 1.6 to 1.8 times too high for five of nine films with much La or Zr, and only 0.4 to 0.6 of the four highest measured constants, those of Nb₂O₅, SrTa₂O₆, LaLuO₃ and a bismuth borate.", "electronic_dielectric_constant": 4.28, "static_dielectric_constant": 17.3, "mean_born_charges_e": {"Hf": 4.94, "La": 4.51, "O": -2.47, "Ta": 5.5}}, "run_times": ["r²SCAN+rVV10 relaxation, perturbation theory with a field and Allen–Feldman sums in our DFT code (99 atoms): 943 s on 16 vCPUs (AMD EPYC)."]}